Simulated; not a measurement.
{"formula": "C11H11ClN5O7Re", "space_group": "P-1", "property": "Bader charges", "method": {"name": "r²SCAN+rVV10, with Bader's analysis of the density", "program": "our DFT code", "known_error": "In our tests on over 100 crystals, our DFT code's and VASP's mean charges of an element differed by 0.01 e in the median, and by about 0.3 e at most, in perchlorates, where our DFT code's match a calculation with all the electrons."}, "notes": ["Sites are numbered by element in the order of the structure's list, and are given only where an element's atoms differ by 0.05 e or more.", "A Bader charge is not an oxidation state: in a salt it's usually smaller, and in an alloy it also counts how the atoms share the space.", "Our own script averages the atoms' charges, and gives any maximum of the density on a bond between two like atoms of a non-metal or metalloid to those atoms.", "The values leave out spin–orbit coupling.", "The remaining notes are on the crystal's structure and ground state.", "In a crystal of molecules, the gap in r²SCAN+rVV10 was typically 35 to 45% narrower than by G₀W₀ in our tests."], "values": {"mean_charges_e": {"Re": 1.6, "C": 0.5, "O": -1.12, "N": -0.96, "H": 0.2, "Cl": 3.3}, "charges_of_unlike_sites_e": {"C1": 0.98, "C2": 0.86, "C3": 0.89, "C4": 0.42, "C5": 0.08, "C6": 0.88, "C7": 0.02, "C8": 0.47, "C9": 0.45, "C10": 0.0, "C11": 0.48, "O1": -1.22, "O2": -1.06, "O3": -1.2, "O4": -1.2, "O5": -1.04, "O6": -1.04, "O7": -1.07, "N1": -1.42, "N2": -0.88, "N3": -0.83, "N4": -0.82, "N5": -0.85, "H1": 0.13, "H2": 0.53, "H3": 0.1, "H4": 0.14, "H5": 0.13, "H6": 0.14, "H7": 0.1, "H8": 0.13, "H9": 0.11, "H10": 0.13, "H11": 0.53}, "mean_basin_volumes_Å3": {"Re": 13.5, "C": 10.8, "O": 18.1, "N": 12.9, "H": 5.4, "Cl": 5.4}}, "structure": {"cell": {"a": 7.869, "b": 10.377, "c": 10.432, "alpha": 87.9, "beta": 95.94, "gamma": 109.37}, "sites": [["Re", "2i", 0.1412, 0.3553, 0.1898], ["C", "2i", 0.0552, 0.8112, 0.5642], ["C", "2i", 0.1154, 0.5256, 0.2302], ["C", "2i", 0.0938, 0.6941, 0.9038], ["C", "2i", 0.1065, 0.9367, 0.1335], ["C", "2i", 0.1604, 0.8911, 0.4669], ["C", "2i", 0.2461, 0.4285, 0.0344], ["C", "2i", 0.2828, -0.0052, 0.1032], ["C", "2i", 0.3215, 0.1352, 0.1164], ["C", "2i", 0.3227, 0.4885, 0.6115], ["C", "2i", 0.369, 0.6163, 0.5544], ["C", "2i", 0.4561, 0.3143, 0.3911], ["O", "2i", 0.0952, 0.6274, 0.2542], ["O", "2i", 0.2238, 0.1619, 0.6536], ["O", "2i", 0.2357, 0.723, 0.9593], ["O", "2i", 0.3043, 0.466, 0.9376], ["O", "2i", 0.3098, -0.0025, 0.7832], ["O", "2i", 0.4646, 0.2336, 0.8194], ["O", "2i", 0.5027, 0.1272, 0.6322], ["N", "2i", 0.0251, 0.2533, 0.3561], ["N", "2i", 0.0485, 0.0388, 0.1634], ["N", "2i", 0.1778, 0.1612, 0.153], ["N", "2i", 0.3994, 0.3946, 0.3059], ["N", "2i", 0.464, 0.4859, 0.6936], ["H", "2i", 0.0192, 0.8319, 0.1371], ["H", "2i", 0.0783, 0.9674, 0.8161], ["H", "2i", 0.1058, 0.9715, 0.433], ["H", "2i", 0.1561, 0.827, 0.3854], ["H", "2i", 0.2029, 0.4, 0.6001], ["H", "2i", 0.3004, 0.9365, 0.5077], ["H", "2i", 0.2905, 0.6534, 0.4808], ["H", "2i", 0.3707, 0.9427, 0.0757], ["H", "2i", 0.369, 0.2124, 0.41], ["H", "2i", 0.4441, 0.2178, 0.1014], ["H", "2i", 0.475, 0.4069, 0.7512], ["Cl", "2i", 0.3763, 0.1307, 0.7216]], "relaxed_in": "r²SCAN+rVV10", "starting_structure": "a measured one from the Crystallography Open Database"}, "ground_state": {"method": "r²SCAN+rVV10", "program": "our DFT code", "energy_above_hull_meV_per_atom": 465, "magnetic_order": "none"}, "notes_on_the_results": {"notes": ["The basins leave out 3% of the cell, where the density is under 0.001 electrons per bohr³.", "The remaining notes are on the crystal's structure and ground state.", "Its volume ends 9% smaller than in the measured structure from which it began. The calculation leaves out thermal and zero-point expansion."]}, "run_times": {"this_property": ["Our DFT code, r²SCAN+rVV10 single point with Bader charges (72 atoms, 60 k-points): 1.8 min on 16 vCPUs (Intel Xeon)."]}}